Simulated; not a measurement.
{"formula": "BaTaF7", "space_group": "Pa-3", "property": "point defect", "of": {"defect": "S on F's site", "site": ["F", "24d", 0.0529, 0.1178, 0.2561]}, "method": {"name": "HSE06 supercell at one k-point, with the atoms held where r²SCAN left them after a search in PBEsol, and corrected for its size", "program": "VASP 6.6.1, with our DFT code for the band gap and the permittivities, and pydefect 0.10.1 for the correction"}, "notes": ["Charges from +3 to −1 were calculated, in a supercell of 72 atoms whose images lie 9.9 Å apart. There, at one mean-value k-point, away from Γ, VASP relaxed 18 defect structures with PBEsol, and then, with r²SCAN, the best at each charge that the defect held. A relaxation stops, often at its first step in the second functional, once it is predicted to gain under 4 meV more in the first or 8 meV in the second, and that gain is counted. One that runs out of steps may have up to 50 meV left. The size correction (after Kumagai and Oba) uses a static permittivity of 10.0. Of three sites it is on the one that is lowest at a charge of −1, by 0.22 and 0.38 eV in PBEsol. Its other charges were started only there, and on another site its levels may differ.", "The remaining notes are on the crystal's structure and ground state.", "The gap of a halide in r²SCAN is typically 25 to 35% too narrow, by our tests."], "caution": "Some of these results are doubtful; see the notes after them.", "values": {"host_band_gap_eV": 8.06, "stable_charges": [3, 1, 0, -1], "further_charges_may_be_stable": true, "transition_levels": [{"charges": "+3/+1", "above_valence_band_eV": 3.28, "below_conduction_band_eV": 4.79}, {"charges": "+1/0", "above_valence_band_eV": 3.89, "below_conduction_band_eV": 4.17}, {"charges": "0/-1", "above_valence_band_eV": 4.86, "below_conduction_band_eV": 3.21}]}, "structure": {"cell": {"a": 9.908}, "sites": [["Ba", "4a", 0, 0, 0], ["Ba", "4b", 0.5, 0.5, 0.5], ["Ta", "8c", 0.2234, 0.2234, 0.2234], ["F", "8c", 0.3358, 0.3358, 0.3358], ["F", "24d", 0.0529, 0.1178, 0.2561], ["F", "24d", 0.1008, 0.1348, 0.7747]], "relaxed_in": "r²SCAN", "starting_structure": "a calculated one from the Materials Project"}, "ground_state": {"method": "r²SCAN", "program": "our DFT code", "energy_above_hull_meV_per_atom": 0, "magnetic_order": "none"}, "notes_on_the_results": {"notes": ["VASP then ran HSE06 on five of the defect's structures and on the perfect cell, with the atoms held. Those are the states that were stable in r²SCAN or might become so, and the hybrid hasn't tested any other charge. The valence-band top is the perfect cell's highest level, moved by r²SCAN's step from its k-point to the true top, and the gap of 8.1 eV is HSE06's by our DFT code. These values leave out spin–orbit coupling, which narrows the ground state's gap by 0.06 eV.", "As the Fermi level rises through the gap, the defect's charge goes from +3 to +1, then 0, then −1. (+3/+1) lies 3.28 eV above the valence-band top and 4.79 eV below the conduction-band bottom. It takes more than one electron at once (negative U), and there the charge +2 lies 0.67 eV higher. (+1/0) lies 3.89 eV above the valence-band top and 4.17 eV below the conduction-band bottom. (0/−1) lies 4.86 eV above the valence-band top and 3.21 eV below the conduction-band bottom.", "Counting from the valence-band top, the study from r²SCAN's energies, in the same gap, has (+3/+1) at 3.13 eV; (+1/0) at 3.73 eV; (0/−1) at 4.86 eV.", "At a charge of −1, it has 2 Ta at 2.34 to 2.76 Å, 3 F at 2.75 to 2.83 Å and 2 Ba at 2.91 to 3.04 Å, where F had 1 Ta at 2.01 Å, 3 F at 2.45 to 2.81 Å and 2 Ba at 2.73 to 2.84 Å (of which 1 F is now 2.89 Å away), and lies 0.5 Å off the site. At a charge of 0, with one unpaired electron and 79% of the atoms' spin on one S, it has 1 Ta at 2.46 Å, 8 F at 2.64 to 2.94 Å and 2 Ba at 2.96 to 3.04 Å, where F had 1 Ta at 2.01 Å, 6 F at 2.45 to 2.95 Å and 2 Ba at 2.73 to 2.84 Å, and lies 0.3 Å off the site. At a charge of +1, it has 2 F at 1.85 to 2.13 Å, where F had 1 Ta at 2.01 Å, 1 F at 2.45 Å and 2 Ba at 2.73 to 2.84 Å (of which 2 Ba are now 3.01 to 3.12 Å away, 1 Ta is now 2.42 Å away and 1 F is now 2.85 Å away), and 3 F atoms have moved 0.5 to 0.7 Å off their sites. At a charge of +3, it has 2 F at 1.58 to 1.60 Å, where F had 1 Ta at 2.01 Å, 1 F at 2.45 Å and 2 Ba at 2.73 to 2.84 Å (of which 2 Ba are now 3.28 to 3.39 Å away and 1 Ta is now 2.47 Å away), and lies 0.9 Å off the site, and 2 F atoms have moved 1.9 Å off their sites.", "At a charge of +3, HSE06 leaves a force of 0.8 eV/Å, net of any in the perfect cell, on an atom, so that state might gain up to some tenths of an eV by relaxing.", "No charge more positive than +3 was calculated, though it may reach one, so a level may be missing. Only the nearest neighbours are listed, so longer bonds may be left out.", "HSE06 often makes so wide a gap too narrow, by a few tenths of an eV or, in the widest, by over 2 eV, so levels may lie further from one edge or both than is given, and one just inside the true gap may be missed.", "The remaining notes are on the crystal's structure and ground state.", "Learned potentials relaxed some other structures of this formula and put them higher, and DFT didn't calculate them, so one may still be lower."], "on_the_method": {"known_error": "Only two deep acceptors' levels were checked, which were 0.06 and 0.13 eV deeper than measured."}}, "run_times": {"this_property": ["Our DFT code, r²SCAN single point (72 atoms, 3×3×3 k-mesh): 11 s on 16 vCPUs (AMD EPYC).", "Our DFT code, HSE06 single point with band energies (72 atoms, 2×2×2 k-mesh, bands at 2 k-points): 5.7 min on 32 vCPUs (AMD EPYC).", "Our DFT code, r²SCAN single point with band energies (72 atoms, 3×3×3 k-mesh, bands at 4 k-points): 15 s on 16 vCPUs (AMD EPYC).", "Our DFT code, r²SCAN DFPT Γ-point phonons, permittivity and Born charges with their ground state (72 atoms, 3×3×3 k-mesh, further k-points of its own for the field's response): 5.8 min on 16 vCPUs (AMD EPYC).", "pydefect, finite-size charge corrections, 24 runs: 2 to 4 s each on 4 vCPUs (Intel Xeon), summing to 63 s.", "Its runs, timed or not, include those on the perfect crystal, and the semilocal search for the defect's structures."]}}